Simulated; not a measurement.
{"material": "amorphous Hf₀.₈P₀.₂O₂.₁ on monolayer WSe₂", "family": "amorphous insulators on monolayer channels", "design": {"channel": "WSe2", "host": "Hf", "guest": "P", "share": 0.2, "nitrogen": 0}, "what": "one periodic stack of amorphous Hf₀.₈P₀.₂O₂.₁ and monolayer WSe₂, with two interfaces", "formula": "Hf32W12H8O88P8Se24", "method": "A stack is periodic, with one perfect trigonal prismatic sheet of 12 formula units between the two faces of a film of the insulator. The film was melted and quenched alone by the learned potential PET-MAD, with every mass set to 25 u, and four hydrogens on each face, which extra anions balance (two H₂O in an oxide). Restraints kept it within 21 Å, the anions apart, and each hydrogen on an anion near its face. That potential, with D3's dispersion, laid the sheet on the film and set the stack's height. Then r²SCAN+rVV10 relaxed its atoms for up to about eight steps at Γ, and r²SCAN at one other k-point lined up the sheet and the film's middle by the potentials at their atoms. The insulator's edges are medians over 6 cells of the glass alone, which PET-MAD quenched and r²SCAN relaxed. They are from PBE0 with 1/ε∞ of exact exchange, in one snapshot of PET-MAD's zero-point and 300 K vibrations. The sheet is cut from the 2H crystal, as r²SCAN+rVV10 relaxes that. Its edges are the free sheet's in HSE06, each moved as spin–orbit coupling moves r²SCAN's. The code is our DFT code, but for the crystal, the spin–orbit shifts and the glass's ε∞, which are VASP's.", "check_against_measurements": {"summary": "This method failed its check, against 20 barriers for holes by photoemission on MoS₂ and WS₂ of one or more layers. A change of insulator was 1.31 eV off (root mean square), where 0.5 was allowed and predicting no change gives 1.28. The values were 1.0 eV off, and the worst, one each of TiO₂ and ZnO, 2.5 eV. Three changes of channel on silica were 0.95 eV off, against 0.57. Six conduction edges by internal photoemission were from 0.4 eV too low to 1.4 eV too high. These figures are from before hydrogen was tethered to the anions in the melt. The channel's gap, which the barrier for electrons subtracts, is unchecked, as are the density, the permittivity and the bonds.", "properties": {}}, "caveats": ["The barriers rest on the dipoles of the film's faces, which the potential and the assumed amount of hydrogen set, and the standard errors leave that out. The potential feels no long-range field, and nothing keeps a film unpolarised. So a stack's barriers are for the film's middle, between faces whose own can differ by 2 eV. An insulator that is grown on a sheet may meet it quite differently, and its screening of the sheet's gap isn't included.", "A stack has a gap if r²SCAN gives it over 0.3 eV at its one k-point. The others are averaged in, and the mean is unsound if they are the majority.", "By our own rule, a cell is partly crystallised if its cations' strongest Bragg peak is over half a perfect crystal's. Glassy ones have 0.15 to 0.4 of it, and some lie between.", "The hybrid's gaps of these glasses can miss those of real films by about 2 eV either way. Silica's is 9.9 eV against a measured 8.9 (Afanas'ev and Stesmans, 2000).", "The quick quench leaves defects in some films, such as molecules of water, or silicon with under four anions."], "this_stack": {"electron_barrier_ev": 1.544, "hole_barrier_ev": 3.65, "r2scan_gap_at_one_k_point_ev": 2.272}, "mean_of_all_stacks": {"electron_barrier_ev": 1.611, "hole_barrier_ev": 3.583, "percent_with_a_gap": 100.0}, "partly_crystallised": false, "strongest_bragg_peak_of_the_cations": 0.215, "closest_pair_across_without_hydrogen": {"atoms": "Se–O", "angstrom": 2.95}, "hydrogens_on_no_anion": 0, "oxygens_with_two_or_more_hydrogens": 1, "quench_ps": 13.8, "structure_from_learned_potential": {"lattice_angstrom": [[11.424, 0.0, 0.0], [-5.712, 9.894, 0.0], [0.0, 0.0, 26.532]], "sites_fractional": [["W", 0.1633, 0.661, 0.0549], ["Se", 0.8296, 0.327, 0.9921], ["Se", 0.831, 0.3271, 0.1176], ["W", 0.3296, 0.9944, 0.0556], ["Se", 0.9964, 0.6602, 0.9924], ["Se", 0.997, 0.6597, 0.1179], ["W", 0.163, 0.1597, 0.0548], ["Se", 0.8305, 0.8261, 0.9921], ["Se", 0.8301, 0.8278, 0.1178], ["W", 0.3315, 0.4935, 0.0545], ["Se", 0.9967, 0.1596, 0.9917], ["Se", 0.995, 0.159, 0.1164], ["W", 0.4975, 0.8281, 0.055], ["Se", 0.1642, 0.4941, 0.9922], ["Se", 0.1648, 0.4932, 0.116], ["W", 0.4969, 0.3272, 0.055], ["Se", 0.1632, 0.9931, 0.9924], ["Se", 0.1626, 0.9942, 0.1181], ["W", 0.6642, 0.6602, 0.0552], ["Se", 0.3303, 0.3264, 0.9919], ["Se", 0.3294, 0.3271, 0.1174], ["W", 0.8292, 0.9928, 0.0542], ["Se", 0.4987, 0.6615, 0.9927], ["Se", 0.4965, 0.6605, 0.1174], ["W", 0.6633, 0.1607, 0.055], ["Se", 0.3304, 0.8291, 0.993], ["Se", 0.3301, 0.8267, 0.1178], ["W", 0.8296, 0.4934, 0.0552], ["Se", 0.496, 0.16, 0.9925], ["Se", 0.4969, 0.1611, 0.1181], ["W", 0.9966, 0.8267, 0.0553], ["Se", 0.6636, 0.4936, 0.9922], ["Se", 0.6632, 0.4935, 0.1182], ["W", 0.996, 0.3261, 0.0544], ["Se", 0.6627, 0.994, 0.9919], ["Se", 0.6639, 0.9941, 0.1175], ["Hf", 0.3035, 0.7551, 0.8295], ["O", 0.2672, 0.5498, 0.5542], ["O", 0.4641, 0.5888, 0.2365], ["O", 0.9577, 0.2569, 0.2708], ["O", 0.6065, 0.3658, 0.4942], ["O", 0.9906, 0.5654, 0.3001], ["O", 0.7308, 0.6252, 0.645], ["Hf", 0.3966, 0.5547, 0.3054], ["Hf", 0.6144, 0.3649, 0.7679], ["O", 0.2289, 0.2205, 0.545], ["Hf", 0.0639, 0.1015, 0.5886], ["Hf", 0.4253, 0.9074, 0.5006], ["Hf", 0.1034, 0.0185, 0.3138], ["O", 0.5929, 0.7019, 0.4584], ["O", 0.8016, 0.7943, 0.3923], ["O", 0.6395, 0.5248, 0.8001], ["O", 0.8836, 0.2164, 0.6844], ["O", 0.6033, 0.4872, 0.4052], ["O", 0.9538, 0.9144, 0.4829], ["Hf", 0.8585, 0.6664, 0.702], ["P", 0.0902, 0.3624, 0.2433], ["O", 0.0493, 0.341, 0.3757], ["O", 0.3255, 0.2325, 0.4337], ["O", 0.9989, 0.4673, 0.6363], ["P", 0.3755, 0.085, 0.819], ["O", 0.8031, 0.4849, 0.7283], ["O", 0.425, 0.7085, 0.7907], ["O", 0.382, 0.7754, 0.6628], ["P", 0.8143, 0.0654, 0.6724], ["O", 0.8153, 0.2939, 0.3586], ["O", 0.1582, 0.0977, 0.2487], ["O", 0.4648, 0.1962, 0.575], ["Hf", 0.3037, 0.4134, 0.5785], ["O", 0.4808, 0.5922, 0.725], ["O", 0.5497, 0.97, 0.4392], ["O", 0.0482, 0.7694, 0.6682], ["O", 0.5197, 0.1891, 0.3876], ["O", 0.3262, 0.4032, 0.3634], ["O", 0.8226, 0.471, 0.5761], ["Hf", 0.6693, 0.1545, 0.4063], ["Hf", 0.9841, 0.5349, 0.777], ["O", 0.2823, 0.4936, 0.6639], ["O", 0.2819, 0.1284, 0.8436], ["O", 0.3372, 0.8865, 0.3663], ["Hf", 0.5963, 0.6714, 0.7901], ["O", 0.1145, 0.9164, 0.4008], ["O", 0.9115, 0.0525, 0.542], ["P", 0.9691, 0.5065, 0.5856], ["Hf", 0.1627, 0.5549, 0.4943], ["O", 0.216, 0.4482, 0.4564], ["Hf", 0.1891, 0.1644, 0.7786], ["O", 0.9882, 0.4322, 0.5392], ["O", 0.1186, 0.9609, 0.5847], ["O", 0.7711, 0.9934, 0.7239], ["O", 0.9777, 0.5041, 0.4485], ["Hf", 0.4049, 0.2381, 0.5094], ["O", 0.3204, 0.0547, 0.7635], ["O", 0.0533, 0.4664, 0.2191], ["O", 0.8205, 0.6109, 0.4747], ["P", 0.6237, 0.6244, 0.6103], ["O", 0.37, 0.0509, 0.4792], ["O", 0.7817, 0.9805, 0.4592], ["O", 0.3578, 0.6934, 0.8922], ["O", 0.2554, 0.7514, 0.4836], ["O", 0.4985, 0.5916, 0.8621], ["O", 0.1738, 0.6404, 0.3804], ["O", 0.2644, 0.7791, 0.7537], ["O", 0.7274, 0.8493, 0.8205], ["O", 0.9049, 0.9912, 0.2983], ["O", 0.1745, 0.2859, 0.7238], ["O", 0.7796, 0.7549, 0.7418], ["Hf", 0.5244, 0.8644, 0.609], ["O", 0.5248, 0.1963, 0.8157], ["O", 0.3932, 0.3242, 0.767], ["O", 0.348, 0.7065, 0.3129], ["O", 0.1055, 0.2912, 0.6096], ["O", 0.1322, 0.2989, 0.2036], ["O", 0.1983, 0.4373, 0.2836], ["O", 0.0021, 0.7129, 0.7621], ["O", 0.2937, 0.979, 0.6663], ["O", 0.8017, 0.3777, 0.8071], ["Hf", 0.1769, 0.2917, 0.4152], ["O", 0.0271, 0.1566, 0.4621], ["O", 0.015, 0.1201, 0.8081], ["Hf", 0.6265, 0.8415, 0.409], ["Hf", 0.8745, 0.9507, 0.774], ["P", 0.3189, 0.7429, 0.3652], ["O", 0.4304, 0.4337, 0.5184], ["Hf", 0.3822, 0.3955, 0.6992], ["Hf", 0.4196, 0.1729, 0.6445], ["Hf", 0.8089, 0.427, 0.4968], ["O", 0.0591, 0.8181, 0.302], ["O", 0.6868, 0.0257, 0.6406], ["Hf", 0.6891, 0.6207, 0.3475], ["O", 0.1124, 0.6104, 0.8335], ["Hf", 0.0794, 0.3633, 0.6759], ["O", 0.1132, 0.5089, 0.7319], ["P", 0.9146, 0.0262, 0.4848], ["O", 0.2951, 0.24, 0.6452], ["O", 0.3708, 0.9067, 0.5785], ["O", 0.7549, 0.2506, 0.4675], ["O", 0.2982, 0.1281, 0.3414], ["O", 0.915, 0.0318, 0.6472], ["Hf", 0.1717, 0.8766, 0.7281], ["Hf", 0.6124, 0.5562, 0.4846], ["O", 0.0641, 0.1336, 0.3619], ["Hf", 0.9858, 0.4736, 0.3744], ["Hf", 0.9374, 0.7806, 0.4315], ["Hf", 0.3311, 0.6511, 0.7177], ["Hf", 0.451, 0.325, 0.3664], ["O", 0.0702, 0.6584, 0.5753], ["Hf", 0.9119, 0.1636, 0.3373], ["O", 0.4149, 0.7341, 0.4028], ["O", 0.6692, 0.6336, 0.5565], ["Hf", 0.1844, 0.8461, 0.6068], ["O", 0.4885, 0.4894, 0.621], ["O", 0.0669, 0.977, 0.7468], ["O", 0.5783, 0.7067, 0.3427], ["O", 0.551, 0.8671, 0.5375], ["O", 0.5331, 0.462, 0.31], ["Hf", 0.3148, 0.0287, 0.4032], ["P", 0.9508, 0.6722, 0.3112], ["O", 0.9108, 0.6398, 0.3697], ["O", 0.5343, 0.3189, 0.6948], ["O", 0.5997, 0.7407, 0.624], ["O", 0.7284, 0.0323, 0.3661], ["O", 0.3616, 0.955, 0.8424], ["O", 0.8171, 0.6453, 0.2875], ["H", 0.5144, 0.5494, 0.2231], ["H", 0.866, 0.9628, 0.2654], ["H", 0.0304, 0.5124, 0.2453], ["H", 0.1523, 0.1671, 0.2289], ["H", 0.5316, 0.553, 0.8865], ["H", 0.4451, 0.6305, 0.8789], ["H", 0.7886, 0.3277, 0.8378], ["H", 0.2904, 0.6361, 0.9165]]}, "structure_after_r2scan": {"lattice_angstrom": [[11.424, 0.0, 0.0], [-5.712, 9.894, 0.0], [0.0, 0.0, 26.532]], "sites_fractional": [["W", 0.1719, 0.6611, 0.0495], ["Se", 0.838, 0.3271, 0.9863], ["Se", 0.8387, 0.3268, 0.1124], ["W", 0.338, 0.9948, 0.0499], ["Se", 0.0053, 0.6608, 0.9864], ["Se", 0.0052, 0.6604, 0.1125], ["W", 0.1711, 0.1605, 0.0493], ["Se", 0.8387, 0.8265, 0.9862], ["Se", 0.8387, 0.828, 0.1124], ["W", 0.3393, 0.4938, 0.0493], ["Se", 0.0048, 0.1601, 0.986], ["Se", 0.0029, 0.1587, 0.1118], ["W", 0.5049, 0.8277, 0.0494], ["Se", 0.1717, 0.4936, 0.9868], ["Se", 0.1726, 0.4937, 0.1117], ["W", 0.5047, 0.3272, 0.0494], ["Se", 0.1717, 0.994, 0.9865], ["Se", 0.171, 0.9944, 0.1127], ["W", 0.6726, 0.6608, 0.0496], ["Se", 0.3383, 0.3269, 0.9862], ["Se", 0.338, 0.3271, 0.1125], ["W", 0.8377, 0.9932, 0.0487], ["Se", 0.507, 0.6613, 0.9871], ["Se", 0.5054, 0.6609, 0.1123], ["W", 0.6716, 0.1607, 0.0492], ["Se", 0.3382, 0.8297, 0.9872], ["Se", 0.3382, 0.8273, 0.1127], ["W", 0.8386, 0.4937, 0.0494], ["Se", 0.5044, 0.1605, 0.9865], ["Se", 0.5055, 0.1613, 0.1126], ["W", 0.0052, 0.8273, 0.0495], ["Se", 0.6716, 0.4938, 0.9865], ["Se", 0.6717, 0.4936, 0.1125], ["W", 0.0045, 0.3262, 0.0492], ["Se", 0.6707, 0.9937, 0.986], ["Se", 0.672, 0.994, 0.1121], ["Hf", 0.3012, 0.7528, 0.8307], ["O", 0.2646, 0.5554, 0.5556], ["O", 0.4598, 0.5874, 0.2393], ["O", 0.9584, 0.2636, 0.2719], ["O", 0.6046, 0.3684, 0.4963], ["O", 0.9938, 0.571, 0.3023], ["O", 0.7224, 0.62, 0.648], ["Hf", 0.3942, 0.5571, 0.3077], ["Hf", 0.6105, 0.3602, 0.7687], ["O", 0.2283, 0.2229, 0.5467], ["Hf", 0.0704, 0.1042, 0.5925], ["Hf", 0.4267, 0.9129, 0.5027], ["Hf", 0.1024, 0.0231, 0.3153], ["O", 0.5981, 0.7091, 0.4609], ["O", 0.8036, 0.7995, 0.3934], ["O", 0.6368, 0.521, 0.7993], ["O", 0.8775, 0.2151, 0.6856], ["O", 0.6013, 0.4914, 0.4073], ["O", 0.9544, 0.9157, 0.485], ["Hf", 0.8554, 0.6619, 0.7034], ["P", 0.0921, 0.3673, 0.2439], ["O", 0.0484, 0.3443, 0.3779], ["O", 0.3243, 0.2354, 0.4353], ["O", 0.9999, 0.4684, 0.6371], ["P", 0.371, 0.0819, 0.8207], ["O", 0.7988, 0.48, 0.7286], ["O", 0.4237, 0.7094, 0.7904], ["O", 0.3718, 0.7689, 0.6627], ["P", 0.8119, 0.0637, 0.6742], ["O", 0.8151, 0.2994, 0.3602], ["O", 0.1581, 0.1034, 0.2511], ["O", 0.4616, 0.1997, 0.5767], ["Hf", 0.3, 0.4176, 0.5786], ["O", 0.4742, 0.585, 0.7262], ["O", 0.5533, 0.9756, 0.4422], ["O", 0.044, 0.766, 0.669], ["O", 0.5188, 0.1921, 0.3894], ["O", 0.3258, 0.4065, 0.3652], ["O", 0.8235, 0.473, 0.5778], ["Hf", 0.6692, 0.1584, 0.4072], ["Hf", 0.9801, 0.5308, 0.7793], ["O", 0.2779, 0.4902, 0.6651], ["O", 0.2783, 0.1263, 0.8452], ["O", 0.3359, 0.8888, 0.37], ["Hf", 0.591, 0.6669, 0.7908], ["O", 0.1133, 0.9191, 0.4029], ["O", 0.919, 0.0566, 0.545], ["P", 0.9696, 0.5063, 0.5862], ["Hf", 0.1603, 0.5596, 0.4945], ["O", 0.2151, 0.4513, 0.4588], ["Hf", 0.1835, 0.1593, 0.7804], ["O", 0.9873, 0.4315, 0.54], ["O", 0.1236, 0.9619, 0.5866], ["O", 0.7683, 0.9916, 0.7256], ["O", 0.9765, 0.5086, 0.4501], ["Hf", 0.4036, 0.2414, 0.5108], ["O", 0.314, 0.0496, 0.7653], ["O", 0.0574, 0.4711, 0.2183], ["O", 0.8185, 0.6132, 0.4766], ["P", 0.6176, 0.6198, 0.6124], ["O", 0.3704, 0.0554, 0.4813], ["O", 0.784, 0.9849, 0.4629], ["O", 0.3522, 0.679, 0.89], ["O", 0.2564, 0.758, 0.4862], ["O", 0.4875, 0.5771, 0.8598], ["O", 0.1759, 0.6418, 0.3851], ["O", 0.2593, 0.7745, 0.7547], ["O", 0.7212, 0.8437, 0.8218], ["O", 0.9045, 0.9966, 0.2991], ["O", 0.1688, 0.281, 0.7248], ["O", 0.777, 0.7521, 0.7427], ["Hf", 0.5199, 0.8612, 0.6104], ["O", 0.5202, 0.192, 0.8166], ["O", 0.3885, 0.3193, 0.7678], ["O", 0.3478, 0.7103, 0.3165], ["O", 0.1042, 0.2933, 0.6106], ["O", 0.1355, 0.3023, 0.2056], ["O", 0.1964, 0.442, 0.2859], ["O", 0.9974, 0.7077, 0.763], ["O", 0.2897, 0.9736, 0.6687], ["O", 0.7966, 0.3758, 0.8091], ["Hf", 0.1762, 0.2953, 0.4168], ["O", 0.0301, 0.1587, 0.4642], ["O", 0.0101, 0.1164, 0.8092], ["Hf", 0.6302, 0.8471, 0.4111], ["Hf", 0.8693, 0.9455, 0.7761], ["P", 0.3202, 0.7464, 0.3689], ["O", 0.4273, 0.4374, 0.519], ["Hf", 0.3752, 0.3889, 0.7003], ["Hf", 0.4148, 0.167, 0.6456], ["Hf", 0.8072, 0.4304, 0.4984], ["O", 0.057, 0.8216, 0.3045], ["O", 0.6843, 0.0207, 0.6421], ["Hf", 0.6878, 0.6235, 0.349], ["O", 0.1096, 0.61, 0.8342], ["Hf", 0.0751, 0.3603, 0.6772], ["O", 0.1088, 0.5053, 0.7333], ["P", 0.9178, 0.0294, 0.4877], ["O", 0.2849, 0.2278, 0.6472], ["O", 0.3746, 0.915, 0.581], ["O", 0.7536, 0.2552, 0.4684], ["O", 0.2967, 0.1309, 0.3435], ["O", 0.916, 0.0336, 0.6498], ["Hf", 0.167, 0.8726, 0.7296], ["Hf", 0.6106, 0.559, 0.4861], ["O", 0.064, 0.1383, 0.3634], ["Hf", 0.9857, 0.4777, 0.3757], ["Hf", 0.9363, 0.7831, 0.4333], ["Hf", 0.3258, 0.6475, 0.7186], ["Hf", 0.4506, 0.3275, 0.3676], ["O", 0.071, 0.658, 0.5754], ["Hf", 0.9131, 0.1691, 0.3379], ["O", 0.418, 0.7397, 0.4062], ["O", 0.666, 0.6321, 0.5589], ["Hf", 0.1846, 0.8438, 0.6087], ["O", 0.4817, 0.4839, 0.6219], ["O", 0.0616, 0.9722, 0.7483], ["O", 0.5771, 0.7089, 0.3454], ["O", 0.5453, 0.8616, 0.5394], ["O", 0.534, 0.4639, 0.3122], ["Hf", 0.3128, 0.0328, 0.4054], ["P", 0.9502, 0.6751, 0.3131], ["O", 0.9081, 0.6406, 0.3716], ["O", 0.5276, 0.3139, 0.6954], ["O", 0.5907, 0.7344, 0.6263], ["O", 0.7313, 0.0373, 0.3687], ["O", 0.3564, 0.9516, 0.8439], ["O", 0.8166, 0.6466, 0.2891], ["H", 0.4855, 0.5326, 0.2199], ["H", 0.8705, 0.9741, 0.2652], ["H", 0.0333, 0.5179, 0.2435], ["H", 0.1546, 0.1743, 0.2309], ["H", 0.5182, 0.5354, 0.884], ["H", 0.4337, 0.6167, 0.877], ["H", 0.783, 0.3267, 0.8401], ["H", 0.287, 0.6237, 0.9156]]}, "definitions": "The barrier for holes is the channel's valence edge less the insulator's, and that for electrons is the insulator's conduction edge less the channel's. By our own rule, the glass's valence edge passes over one filled level for every 20 anions, which in oxides usually puts it 0.2 to 0.7 eV under the highest, and with nitrogen can put it further. Its conduction edge passes over up to as many empty levels that are spread over fewer than ten atoms.", "run_times": ["r²SCAN and HSE06 on the channel in our DFT code, 2 runs (3 to 12 atoms): 24 to 45 s each on 16 vCPUs (AMD EPYC, Intel Xeon).", "melt, quench and vibrations of the glass with PET-MAD, 6 runs (93 atoms): 1,009 to 1,897 s each on 4 vCPUs (AMD EPYC, Intel Xeon).", "r²SCAN relaxation of the glass in our DFT code, 6 runs (93 atoms): 113 to 845 s each on 16 vCPUs (AMD EPYC).", "levels of the glass in our DFT code, once with HSE06 and twice with dielectric-dependent PBE0, 6 runs (93 atoms): 370 to 1,429 s each on 16 vCPUs (AMD EPYC, Intel Xeon).", "melt and quench of the film with PET-MAD, 16 runs (136 atoms): 2,160 to 2,617 s each on 4 vCPUs (AMD EPYC).", "relaxation of the sheet on the film with PET-MAD and D3, 16 runs (172 atoms): 290 to 881 s each on 4 vCPUs (AMD EPYC, Intel Xeon).", "r²SCAN+rVV10 relaxation of the stack in our DFT code, 16 runs (172 atoms): 101 to 336 s each on 16 vCPUs (AMD EPYC, Intel Xeon)."]}